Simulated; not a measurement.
{"property": "core-level binding energies and their shifts (XPS)", "surface": "bare GaAs(110)", "species": "CoCp(CO)2 (dicarbonyl(cyclopentadienyl)cobalt), adsorbed whole. Its Co is bonded to 1 Ga of the surface.", "structure_from": "r²SCAN+rVV10 in our DFT code relaxed it, after a search with a learned potential. It's the lowest structure found in which the adsorbate stays whole, and its reactions, which may lead lower, weren't searched for. In that functional it lies at -0.78 eV from the clean slab and the free adsorbate.", "series": ["Core levels after adsorption of CoCp(CO)2 on the bare (110) faces of zinc-blende semiconductors, changing the compound"], "slab": "The slab was cut from the bulk crystal, with 5 atomic layers and a bare, relaxed back. The lowest 2 are held. Here its cell has 30 Ga, 30 As, Co, 7 C, 5 H and 2 O in all, on 1.35 nm², which makes 0.74 of the added species per nm².", "definition": "A binding energy is the energy that takes one electron out of that atom's core shell, with the other electrons relaxed and the nuclei held, as in the main line of an X-ray photoelectron spectrum (XPS). It counts from the clean face's vacuum level, with the substrate's own lines held where they are on the clean face, as spectra are aligned in practice. A measured spectrum counts from the sample's Fermi level, and so lies several eV lower, so it's the distances between the lines here, the substrate's included, that compare with one. A shift is this line less the other, so that a positive one is a higher binding energy. Its initial-state part is the change in the depth of the shell's Kohn–Sham level without a hole, and its final-state part is the rest, which is negative where the hole is better screened. Satellites, multiplets and vibrations are left out.", "method": "Plane-wave PAW DFT in VASP 6.6.1, in r²SCAN, HSE06 and PBEsol, all on that one structure, with a cutoff of 450 eV, real-space projectors, Gaussian smearing of 0.05 eV, a shifted 2×2 mesh, and the Coulomb kernel cut off across the vacuum. The PAW files are Ga_d, As_GW, Co, C, H and O. Each energy is the difference of two self-consistent total energies, with and without the hole (ΔSCF). The hole is spherical and has no spin, and the rest of the core is frozen. The runs have no spin. The electron leaves the slab. Our own classical correction turns the thin slab, with a hole in every cell, into a thick solid with one hole. It treats the hole as a charge in a layered dielectric (after Komsa and Pasquarello, Phys. Rev. Lett. 110, 095505, 2013), whose permittivity is the slab's own answer to a field in r²SCAN. With a hole the bands' fillings are held, with few or no empty bands, so VASP's warnings of too few bands and of their order are expected. The energy is minimised until a step gains under 3 meV, or for at most 16 steps (twice, if those still gain over 30), in PBEsol from the ground state's orbitals, and then in each other functional from the last one's. That aims at the state which grows out of the ground state, though where the hole pulls an empty level down, electrons can drift into it. HSE06 took one point of that mesh, plus r²SCAN's change from there to the whole mesh. Charges are Bader's, from critic2, and count the hole's own. They're only a rough guide to a shift, since a hole makes its atom's basin swell, and the border between two atoms of one element moves easily. So a species' gain of Bader electrons overstates what the hole draws from the slab, most of all where its atom is bonded to the surface. A bond here is a distance within about 0.4 Å of the sum of two covalent radii.", "scale": "The calculation gives only differences, so each functional is made to match one measured line of each element, which no shift depends on: Co 2p3/2 at 778.06 eV from the Fermi level in CoTe₂ (as given by Shelke et al., 2025), with HSE06 made to match r²SCAN on CoCp(CO)2 gas instead; O 1s at 539.9 eV in H2O gas (as given by Ozaki et al., 2016); C 1s at 290.84 eV in CH4 gas (as given by Wang and Chong, 2025); Ga 2p3/2 at 1116.4 eV from the Fermi level in gallium (as given by the X-Ray Data Booklet), with HSE06 made to match r²SCAN on GaMe3 gas instead; As 3d5/2 at 41.7 eV from the Fermi level in arsenic (as given by the X-Ray Data Booklet), with HSE06 made to match r²SCAN on AsH3 gas instead. ", "known_errors": "Our lab check was on bare and ended faces of Si, Ge, diamond and SiC, small organic molecules on Si and Ge, and bare III–V faces. r²SCAN missed 31 measured shifts between two lines of one element in one sample by 0.12 eV on average, or 25% of their mean size (HSE06 by 0.12 eV and PBEsol by 0.14 eV), and by 0.6 at most, and had the right sign in 24 of the 25 of 0.2 eV or more. It missed 6 distances between lines of unlike elements by 0.17 eV on average, or 0.06% (HSE06 by 0.16 eV and PBEsol by 0.24 eV), and by 0.3 at most. In a change of those from one species or surface to another it missed by 0.23 eV, or 25% of the changes' mean size. That met our own marks. It had no case like this one, with such a species on this sort of substrate, so these values' errors may be larger. A transition metal's own line in a compound is less sure: r²SCAN missed 6 measured shifts of Ti, Cr, Fe and Co between gases by 0.45 eV on average, or 18% (HSE06 by 0.30 eV). The scale of Co, Ga and As is set in a metallic crystal, and carries over to other materials less well. On such scales r²SCAN's binding energies of gases were off from measurements by -0.1 to +0.1 eV for Sn, -1.2 to -0.3 eV for Ti, -1.1 to -0.3 eV for Cr, +0.3 to +0.4 eV for Fe and +0.2 to +0.9 eV for Co (at most 0.3%), and no other element was tested. A distance between such a line and another element's has that error too, and shifts between like compounds should be surer. On the molecules by which we chose the PAW files, r²SCAN's shifts differed on average from those of all-electron PySCF, whose whole core relaxes, by 0.04 eV for Co (5%; 2 molecules; 0.17 eV in the final-state part alone), 0.03 eV for O (2%; 8 molecules; 0.05 eV in the final-state part alone), 0.05 eV for C (1%; 10 molecules; 0.03 eV in the final-state part alone), 0.04 eV for Ga (2%; 4 molecules; 0.29 eV in the final-state part alone) and 0.07 eV for As (3%; 3 molecules; 0.03 eV in the final-state part alone). In tests on a few insulators and semiconductors, a line moved by 0.03 eV on average and 0.16 at most with the holes twice as far apart, at the same coverage (21 holes, in PBEsol); by 0.03 eV on average and 0.10 at most with a thicker slab (9 holes, in PBEsol); by 0.01 eV on average and 0.08 at most with a finer k-mesh (15 holes, in PBEsol); by 0.03 eV on average and 0.13 at most with a cutoff of 600 eV and exact projectors (9 holes, in r²SCAN). Between our thin slabs of one compound, the distance of the substrate's own lines from each other varies by up to about 0.4 eV (0.7 in SrTiO₃). No shift of a surface species from a free molecule was checked against measurements, and such a one also has the error of the face's vacuum level. The lines are for this coverage, and include the field of the species in the other cells. In three PBEsol tests outside metals, a quarter of the coverage moved a line by 0.14 to 0.37 eV, or 14 to 27% of the species' change to the vacuum level. A line also depends on its structure: bonds 0.02 Å shorter moved one molecule's Hf 4f by 0.22 eV.", "substrate": {"about": "Its own lines are of a hole on one atom near the clean slab's middle, which is only 4 Å under its outermost atoms, moved by their initial-state shifts to the mean of that element's atoms there.", "binding_energy_eV": {"Ga 2p3/2": {"r²SCAN": 1121.82, "HSE06": 1121.84, "PBEsol": 1121.66}, "As 3d5/2": {"r²SCAN": 45.7, "HSE06": 45.74, "PBEsol": 45.76}}, "electronic_permittivity_in_the_slab's_middle_in_r²SCAN": 12.2, "change_of_the_vacuum_level_from_the_clean_face's_in_r²SCAN_eV": -1.04}, "lines": [{"line": "Co 2p3/2", "atom": "Co1", "which_is": "Co in CoCp(CO)2, bonded to 7 C, and to Ga of the surface", "atoms_like_it_with_itself": 1, "bond_lengths_ang": {"C": "1.73 to 2.10", "surface Ga": [2.84]}, "height_over_the_clean_face's_outermost_heavy_atom_ang": 2.5, "doubt": "Its energy was slow to settle, probably as electrons drifted into a level that the hole pulls down. So every functional's value may include some or all of that transfer, and a measured line may be split, or lie higher. ", "binding_energy_eV": {"r²SCAN": 785.97, "HSE06": 786.01, "PBEsol": 785.83}, "shifts": [{"from": "free CoCp(CO)2's Co bonded to 7 C", "eV": {"r²SCAN": -0.51, "HSE06": -0.47, "PBEsol": -0.6}, "initial-state_part_in_r²SCAN_eV": 1.71, "final-state_part_in_r²SCAN_eV": -2.22}], "in_r²SCAN": {"bader_charge_without_and_with_the_hole_e": [0.53, 0.44], "species'_gain_of_bader_electrons_with_the_hole": 0.44, "correction_for_the_hole's_images_already_included_eV": 2.42}}, {"line": "O 1s", "atom": "O2", "which_is": "O in CoCp(CO)2, bonded to C", "atoms_like_it_with_itself": 2, "bond_lengths_ang": {"C": [1.15]}, "height_over_the_clean_face's_outermost_heavy_atom_ang": 1.8, "doubt": "Its energy was slow to settle, probably as electrons drifted into a level that the hole pulls down. So every functional's value may include some or all of that transfer, and a measured line may be split, or lie higher. ", "binding_energy_eV": {"r²SCAN": 538.68, "HSE06": 538.75, "PBEsol": 538.62}, "shifts": [{"from": "free CoCp(CO)2's O bonded to C", "eV": {"r²SCAN": -0.35, "HSE06": -0.36, "PBEsol": -0.47}, "initial-state_part_in_r²SCAN_eV": 1.37, "final-state_part_in_r²SCAN_eV": -1.72}], "in_r²SCAN": {"bader_charge_without_and_with_the_hole_e": [-1.16, -0.71], "species'_gain_of_bader_electrons_with_the_hole": 0.31, "correction_for_the_hole's_images_already_included_eV": 2.52}}, {"line": "C 1s", "atom": "C3", "which_is": "C in CoCp(CO)2, bonded to H, 2 C and Co", "atoms_like_it_with_itself": 5, "bond_lengths_ang": {"H": [1.08], "C": [1.4, 1.44], "Co": [2.1]}, "height_over_the_clean_face's_outermost_heavy_atom_ang": 3.8, "doubt": "Its energy was slow to settle, probably as electrons drifted into a level that the hole pulls down. So every functional's value may include some or all of that transfer, and a measured line may be split, or lie higher. ", "binding_energy_eV": {"r²SCAN": 290.62, "HSE06": 290.57, "PBEsol": 290.64}, "shifts": [{"from": "free CoCp(CO)2's C bonded to H, 2 C and Co", "eV": {"r²SCAN": -0.29, "HSE06": -0.3, "PBEsol": -0.38}, "initial-state_part_in_r²SCAN_eV": 1.27, "final-state_part_in_r²SCAN_eV": -1.56}], "in_r²SCAN": {"bader_charge_without_and_with_the_hole_e": [-0.09, -1.21], "species'_gain_of_bader_electrons_with_the_hole": 0.28, "range_of_the_like_atoms'_initial-state_shifts_from_this_one_eV": [-0.24, 0.08], "correction_for_the_hole's_images_already_included_eV": 2.72}}, {"line": "C 1s", "atom": "C4", "which_is": "C in CoCp(CO)2, bonded to O and Co", "atoms_like_it_with_itself": 2, "bond_lengths_ang": {"O": [1.14], "Co": [1.74]}, "height_over_the_clean_face's_outermost_heavy_atom_ang": 2.7, "doubt": "Its energy was slow to settle, probably as electrons drifted into a level that the hole pulls down. So every functional's value may include some or all of that transfer, and a measured line may be split, or lie higher. ", "binding_energy_eV": {"r²SCAN": 292.47, "HSE06": 292.93, "PBEsol": 292.46}, "shifts": [{"from": "free CoCp(CO)2's C bonded to O and Co", "eV": {"r²SCAN": -0.36, "HSE06": -0.3, "PBEsol": -0.41}, "initial-state_part_in_r²SCAN_eV": 1.42, "final-state_part_in_r²SCAN_eV": -1.78}], "in_r²SCAN": {"bader_charge_without_and_with_the_hole_e": [1.0, 0.37], "species'_gain_of_bader_electrons_with_the_hole": 0.41, "correction_for_the_hole's_images_already_included_eV": 2.46}}, {"line": "Ga 2p3/2", "atom": "Ga5", "which_is": "surface Ga bonded to 3 As, and to Co of the species", "atoms_like_it_with_itself": 1, "bond_lengths_ang": {"As": [2.45, 2.46, 2.5], "species Co": [2.84]}, "height_over_the_clean_face's_outermost_heavy_atom_ang": -0.3, "binding_energy_eV": {"r²SCAN": 1121.91, "HSE06": 1122.0, "PBEsol": 1121.78}, "shifts": [{"from": "the substrate's own line", "eV": {"r²SCAN": 0.09, "HSE06": 0.16, "PBEsol": 0.12}, "initial-state_part_in_r²SCAN_eV": -0.05, "final-state_part_in_r²SCAN_eV": 0.14}], "in_r²SCAN": {"bader_charge_without_and_with_the_hole_e": [0.66, 0.53], "correction_for_the_hole's_images_already_included_eV": 2.27}}], "agreement_of_the_functionals": {"shifts_whose_sign_they_agree_on": 4, "shifts_whose_sign_they_disagree_on": 0, "other_shifts_within_0.1_eV_of_zero_in_one_or_more": 1, "their_mean_span": "0.10 eV, or 32% of the shifts' mean size"}, "clean_face's_top_atoms'_binding_energies_in_r²SCAN_eV": ["Ga bonded to 3 As, 0.7 Å deep: 1122.11"], "structure": {"about": "In Å, with z along the outward normal. The atoms with lines are numbered, and the rest of the species and the slab's nearest atoms follow.", "cell_ang": [[11.98, 0.0, 0.0], [0.0, 11.295, 0.0], [0.0, 0.0, 24.0]], "atoms": ["Co1 0.00 0.00 0.00", "O2 2.73 -0.66 -0.63", "C3 -0.45 -1.50 1.39", "C4 0.23 1.71 0.24", "Ga5 -0.14 0.77 -2.73", "C -0.78 -1.90 0.05", "C -1.20 -0.34 1.68", "C -1.99 -0.02 0.52", "C -1.76 -1.01 -0.46", "H -0.35 -2.74 -0.47", "H 0.27 -1.97 2.03", "H -1.15 0.24 2.59", "H -2.65 0.83 0.42", "H -2.23 -1.09 -1.43", "C 1.63 -0.39 -0.43", "O 0.32 2.81 0.53", "As 1.88 2.14 -2.55", "As -2.20 2.09 -2.46", "As -0.18 -0.94 -4.55", "As -2.21 -3.76 -2.53", "As 1.79 -3.70 -2.47", "Ga 3.83 0.86 -3.13", "Ga -4.16 0.87 -3.13", "Ga -2.15 -2.42 -4.61", "Ga -0.18 -4.89 -3.18"]}, "run_times": ["the ground state of a slab in VASP, in PBEsol and then r²SCAN, with its answer to a field (75 atoms): 1,155 s on 16 vCPUs (AMD EPYC).", "the ground state of a slab in VASP, in PBEsol and then r²SCAN and then HSE06 (75 atoms): 1,860 s on 16 vCPUs (AMD EPYC).", "a core hole of a slab in VASP, in PBEsol and then r²SCAN, 5 runs (75 atoms): 422 to 617 s each on 16 vCPUs (AMD EPYC, Intel Xeon).", "a core hole of a slab in VASP, in PBEsol and then r²SCAN and then HSE06, 5 runs (75 atoms): 900 to 1,527 s each on 16 vCPUs (AMD EPYC, Intel Xeon)."]}